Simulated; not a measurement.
{"material": "amorphous Al₀.₈B₀.₂O₁.₅ on AlGaAs₂", "family": "amorphous insulators on silicon, germanium and other cubic channels", "design": {"channel": "AlGaAs2", "host": "Al", "guest": "B", "share": 0.2, "nitrogen": 0}, "what": "one periodic stack of amorphous Al₀.₈B₀.₂O₁.₅ and AlGaAs₂(001), with two interfaces", "formula": "Al75Ga24As40B13O108", "method": "A stack is periodic, with two abrupt interfaces on AlGaAs₂(001), and has no native oxide, interlayer, hydrogen or fixed charge. Both of the channel's faces end in Al and Ga. The insulator has just enough extra anions to take the electrons of the faces' cut bonds. The channel is an unstrained, ordered cell of eight atoms, and not a random alloy. The insulator was melted and quenched between the faces by the learned potential PET-MAD, with every mass set to 25 u, under restraints that keep the channel whole, its back bonds free of anions, the anions apart and the film unpolarised. Then r²SCAN relaxed it for up to about eight steps at one k-point, with the channel's inner planes held, and lined up the two sides by the potentials at their atoms. The insulator's edges are medians over 6 cells of the glass alone, which PET-MAD quenched and r²SCAN relaxed. They are from PBE0 with 1/ε∞ of exact exchange, in one snapshot of PET-MAD's zero-point and 300 K vibrations. The channel's edges are HSE06's at r²SCAN's lattice, with the valence edge raised as spin–orbit coupling raises r²SCAN's. The code is our DFT code, but for the channel's lattice and spin–orbit shift and the glass's ε∞, which are VASP's.", "check_against_measurements": {"summary": "This method failed its check, against internal photoemission from one group on 12 channels and photoemission from seven groups on silicon. Between channels, a change in the insulator's conduction edge over the channel's valence edge was 0.68 eV off (root mean square), where 0.5 was allowed and predicting no change gives 0.70. A change of insulator was 0.69 eV off for electrons, against 0.64, and 0.87 for holes, against 0.92. Without silica, both were about twice as far off as predicting no change. Against internal photoemission, the conduction edges of insulators other than silica lay 0.5 eV too low on silicon, on average, and 0.5 eV too high on germanium. Barriers for holes were 0.7 eV too high on average, and Al₂O₃'s and HfO₂'s on silicon 0.9 to 2.3 eV too high. Nine of the alloy channels weren't compared, SiGe among them. The channel's gap, which the barrier for electrons subtracts, is unchecked, as are the density, the permittivity and the bonds.", "properties": {}}, "caveats": ["The potential feels no long-range field, and it sets where the ions near the interface end up, and so the interface's dipole. Melting eight pairs again in r²SCAN moved their mean barriers by up to 0.7 eV, and the standard errors leave that out.", "A stack has a gap if r²SCAN gives it over 0.3 eV at its one k-point. The others are averaged in, and the mean is unsound if they are the majority.", "By our own rule, a cell is partly crystallised if its cations' strongest Bragg peak is over half a perfect crystal's. Glassy ones have 0.15 to 0.4 of it, and some lie between.", "The hybrid's gaps of these glasses can miss those of real films by about 2 eV either way. Silica's is 9.9 eV against a measured 8.9 (Afanas'ev and Stesmans, 2000)."], "this_stack": {"electron_barrier_ev": 2.062, "hole_barrier_ev": 3.885, "r2scan_gap_at_one_k_point_ev": 1.967}, "mean_of_all_stacks": {"electron_barrier_ev": 1.812, "hole_barrier_ev": 4.135, "percent_with_a_gap": 100.0}, "partly_crystallised": false, "strongest_bragg_peak_of_the_cations": 0.129, "mean_atom_of_the_channel_faces": {"bonds_to_insulator_anions": 2.125, "bonds_to_insulator_cations": 0.5, "bonds_along_the_face": 0.0, "share_with_under_four_bonds": 0.062}, "largest_force_left_ev_angstrom": 0.123, "quench_ps": 14.1, "structure_from_learned_potential": {"lattice_angstrom": [[11.347, 0.0, 0.0], [0.0, 11.347, 0.0], [0.0, 0.0, 31.154]], "sites_fractional": [["Al", 0.026, 0.0005, 0.4699], ["Ga", 0.2789, 0.2698, 0.4477], ["Al", 0.9834, 0.486, 0.4611], ["Ga", 0.2746, 0.7641, 0.452], ["Al", 0.4851, 0.9776, 0.4626], ["Ga", 0.7659, 0.2808, 0.4514], ["Al", 0.4929, 0.5007, 0.4503], ["Ga", 0.7237, 0.7218, 0.4476], ["As", 0.1196, 0.3748, 0.4114], ["As", 0.3806, 0.1131, 0.4103], ["As", 0.1268, 0.8803, 0.4138], ["As", 0.3739, 0.6253, 0.4041], ["As", 0.6199, 0.3706, 0.4048], ["As", 0.8867, 0.1226, 0.4184], ["As", 0.6207, 0.8786, 0.4106], ["As", 0.8853, 0.6248, 0.4105], ["Al", 0.9993, 0.246, 0.366], ["Ga", 0.2486, 0.0003, 0.3646], ["Al", 0.0043, 0.7533, 0.3656], ["Ga", 0.244, 0.4981, 0.3635], ["Al", 0.4985, 0.2423, 0.3632], ["Ga", 0.7549, 0.0041, 0.3676], ["Al", 0.5018, 0.7525, 0.3627], ["Ga", 0.7513, 0.5003, 0.3644], ["As", 0.1246, 0.125, 0.3187], ["As", 0.3754, 0.375, 0.3187], ["As", 0.1246, 0.625, 0.3187], ["As", 0.3754, 0.875, 0.3187], ["As", 0.6246, 0.125, 0.3187], ["As", 0.8754, 0.375, 0.3187], ["As", 0.6246, 0.625, 0.3187], ["As", 0.8754, 0.875, 0.3187], ["Al", 0.0, 0.0, 0.2732], ["Ga", 0.25, 0.25, 0.2732], ["Al", 0.0, 0.5, 0.2732], ["Ga", 0.25, 0.75, 0.2732], ["Al", 0.5, 0.0, 0.2732], ["Ga", 0.75, 0.25, 0.2732], ["Al", 0.5, 0.5, 0.2732], ["Ga", 0.75, 0.75, 0.2732], ["As", 0.1246, 0.375, 0.2276], ["As", 0.3754, 0.125, 0.2276], ["As", 0.1246, 0.875, 0.2276], ["As", 0.3754, 0.625, 0.2276], ["As", 0.6246, 0.375, 0.2276], ["As", 0.8754, 0.125, 0.2276], ["As", 0.6246, 0.875, 0.2276], ["As", 0.8754, 0.625, 0.2276], ["Al", 0.0, 0.25, 0.1821], ["Ga", 0.25, 0.0, 0.1821], ["Al", 0.0, 0.75, 0.1821], ["Ga", 0.25, 0.5, 0.1821], ["Al", 0.5, 0.25, 0.1821], ["Ga", 0.75, 0.0, 0.1821], ["Al", 0.5, 0.75, 0.1821], ["Ga", 0.75, 0.5, 0.1821], ["As", 0.1246, 0.125, 0.1366], ["As", 0.3754, 0.375, 0.1366], ["As", 0.1246, 0.625, 0.1366], ["As", 0.3754, 0.875, 0.1366], ["As", 0.6246, 0.125, 0.1366], ["As", 0.8754, 0.375, 0.1366], ["As", 0.6246, 0.625, 0.1366], ["As", 0.8754, 0.875, 0.1366], ["Al", 0.9999, 0.0023, 0.0919], ["Ga", 0.252, 0.2501, 0.0938], ["Al", 0.9917, 0.5084, 0.0895], ["Ga", 0.2535, 0.7456, 0.0896], ["Al", 0.4959, 0.0038, 0.0922], ["Ga", 0.743, 0.2587, 0.0897], ["Al", 0.4984, 0.5, 0.0898], ["Ga", 0.7524, 0.7462, 0.0893], ["As", 0.1129, 0.3662, 0.0509], ["As", 0.3925, 0.1473, 0.0496], ["As", 0.1293, 0.879, 0.0484], ["As", 0.3871, 0.6285, 0.0417], ["As", 0.6206, 0.3864, 0.0383], ["As", 0.8792, 0.1401, 0.0477], ["As", 0.611, 0.8678, 0.0471], ["As", 0.8842, 0.6422, 0.0367], ["Al", 0.0277, 0.2271, 0.9961], ["Ga", 0.2372, 0.0428, 0.0149], ["Al", 0.0008, 0.8053, 0.9911], ["Ga", 0.2469, 0.4899, 0.0145], ["Al", 0.4824, 0.2869, 0.986], ["Ga", 0.7654, 0.9842, 0.0191], ["Al", 0.5099, 0.7767, 0.9824], ["Ga", 0.7235, 0.5461, 0.9955], ["O", 0.3092, 0.0169, 0.9563], ["O", 0.8467, 0.3229, 0.635], ["Al", 0.5908, 0.1851, 0.5308], ["O", 0.1103, 0.1057, 0.9904], ["O", 0.7426, 0.4793, 0.9379], ["O", 0.7819, 0.0817, 0.7126], ["Al", 0.6593, 0.7867, 0.5646], ["O", 0.1024, 0.2705, 0.6319], ["Al", 0.5814, 0.581, 0.5899], ["O", 0.5658, 0.7015, 0.7727], ["O", 0.9473, 0.7024, 0.5597], ["B", 0.6121, 0.6081, 0.5014], ["Al", 0.9859, 0.3219, 0.66], ["O", 0.9343, 0.4352, 0.7873], ["O", 0.6248, 0.3858, 0.8601], ["Al", 0.0566, 0.7238, 0.6069], ["Al", 0.2994, 0.5205, 0.6065], ["O", 0.5799, 0.8821, 0.7061], ["O", 0.579, 0.3115, 0.6877], ["O", 0.3653, 0.8334, 0.984], ["O", 0.4475, 0.1068, 0.7216], ["O", 0.6891, 0.2023, 0.9157], ["Al", 0.4172, 0.7214, 0.7903], ["O", 0.2739, 0.8449, 0.9151], ["B", 0.7926, 0.1788, 0.8939], ["Al", 0.6535, 0.3686, 0.7299], ["Al", 0.9105, 0.7751, 0.7364], ["Al", 0.1376, 0.1009, 0.8048], ["Al", 0.6865, 0.5881, 0.7633], ["Al", 0.312, 0.4593, 0.702], ["O", 0.6625, 0.3903, 0.6043], ["Al", 0.3616, 0.3509, 0.5252], ["Al", 0.4228, 0.9439, 0.7167], ["O", 0.8577, 0.4102, 0.4803], ["O", 0.143, 0.5269, 0.8123], ["O", 0.686, 0.2595, 0.7693], ["B", 0.7822, 0.3809, 0.6074], ["Al", 0.942, 0.936, 0.6522], ["B", 0.6274, 0.9875, 0.8194], ["O", 0.7202, 0.6613, 0.5938], ["Al", 0.1498, 0.6131, 0.7644], ["Al", 0.9091, 0.4145, 0.7312], ["Al", 0.9319, 0.1695, 0.8303], ["O", 0.3548, 0.3658, 0.7471], ["O", 0.1939, 0.5478, 0.716], ["O", 0.6389, 0.1075, 0.8241], ["Al", 0.515, 0.1791, 0.6761], ["O", 0.8996, 0.8264, 0.6852], ["O", 0.8097, 0.2367, 0.8557], ["O", 0.1235, 0.4245, 0.8826], ["O", 0.9575, 0.907, 0.5033], ["O", 0.0613, 0.2542, 0.8214], ["O", 0.5737, 0.6035, 0.8911], ["O", 0.3405, 0.5128, 0.8868], ["B", 0.2077, 0.1284, 0.5242], ["Al", 0.6992, 0.0052, 0.5975], ["O", 0.4821, 0.6027, 0.4965], ["Al", 0.5474, 0.8236, 0.6547], ["O", 0.7709, 0.8997, 0.5609], ["Al", 0.6465, 0.8207, 0.7513], ["O", 0.6978, 0.0336, 0.9611], ["Al", 0.0163, 0.9021, 0.8235], ["O", 0.7645, 0.7221, 0.7452], ["O", 0.9634, 0.6195, 0.6347], ["O", 0.1723, 0.623, 0.5864], ["O", 0.6751, 0.9567, 0.779], ["O", 0.4761, 0.2783, 0.8126], ["O", 0.266, 0.2322, 0.5098], ["O", 0.6672, 0.7271, 0.5078], ["O", 0.2488, 0.8933, 0.5992], ["O", 0.8816, 0.9043, 0.9795], ["Al", 0.7271, 0.1075, 0.7669], ["O", 0.411, 0.0484, 0.8781], ["O", 0.3379, 0.2547, 0.8882], ["B", 0.447, 0.6183, 0.6632], ["Al", 0.8217, 0.9713, 0.9336], ["Al", 0.2503, 0.2459, 0.6449], ["Al", 0.1839, 0.5785, 0.5321], ["O", 0.9093, 0.4713, 0.8575], ["O", 0.9973, 0.8796, 0.6027], ["O", 0.282, 0.462, 0.5514], ["O", 0.0735, 0.5352, 0.4998], ["O", 0.4362, 0.5506, 0.6976], ["Al", 0.2517, 0.8777, 0.7692], ["O", 0.2234, 0.462, 0.9567], ["O", 0.6047, 0.8843, 0.6086], ["O", 0.2549, 0.955, 0.7201], ["O", 0.5404, 0.0783, 0.4968], ["O", 0.4118, 0.757, 0.8481], ["Al", 0.1647, 0.068, 0.6973], ["O", 0.2317, 0.0744, 0.6392], ["O", 0.8086, 0.0194, 0.6397], ["B", 0.86, 0.494, 0.8172], ["O", 0.2891, 0.1513, 0.7984], ["Al", 0.076, 0.4319, 0.9373], ["O", 0.267, 0.6953, 0.5087], ["Al", 0.6552, 0.7256, 0.915], ["O", 0.7672, 0.4741, 0.7257], ["O", 0.8022, 0.6708, 0.8927], ["O", 0.5836, 0.9089, 0.8455], ["O", 0.0203, 0.0492, 0.8415], ["O", 0.8404, 0.4522, 0.5739], ["O", 0.278, 0.4125, 0.6487], ["O", 0.5526, 0.6667, 0.6501], ["Al", 0.276, 0.794, 0.642], ["B", 0.1708, 0.7711, 0.9155], ["O", 0.4199, 0.232, 0.6346], ["O", 0.3985, 0.8609, 0.6671], ["O", 0.4952, 0.4019, 0.9426], ["O", 0.6972, 0.2831, 0.5076], ["O", 0.6248, 0.0805, 0.6602], ["O", 0.5301, 0.8259, 0.9244], ["O", 0.1724, 0.9358, 0.8109], ["B", 0.3149, 0.8959, 0.9526], ["O", 0.5082, 0.716, 0.5657], ["Al", 0.9187, 0.8564, 0.5524], ["Al", 0.1989, 0.5533, 0.8663], ["Al", 0.3395, 0.3853, 0.9244], ["O", 0.3915, 0.3872, 0.4709], ["O", 0.3467, 0.6497, 0.6382], ["Al", 0.0588, 0.6063, 0.6835], ["O", 0.7686, 0.5601, 0.81], ["O", 0.0007, 0.4593, 0.6889], ["O", 0.9346, 0.2674, 0.7127], ["B", 0.7375, 0.0636, 0.6726], ["Al", 0.0478, 0.4054, 0.832], ["O", 0.8738, 0.1228, 0.7815], ["O", 0.5242, 0.1522, 0.9557], ["Al", 0.7574, 0.42, 0.5249], ["O", 0.9834, 0.551, 0.9411], ["O", 0.58, 0.4663, 0.7643], ["O", 0.9561, 0.8725, 0.7749], ["O", 0.4619, 0.4846, 0.603], ["Al", 0.386, 0.178, 0.8426], ["O", 0.9437, 0.8132, 0.8619], ["O", 0.4833, 0.2908, 0.5515], ["B", 0.2363, 0.0132, 0.6007], ["O", 0.0166, 0.6579, 0.7376], ["O", 0.1632, 0.6907, 0.8839], ["O", 0.6359, 0.6787, 0.9707], ["O", 0.2429, 0.2085, 0.7017], ["Al", 0.5144, 0.3354, 0.6062], ["O", 0.4079, 0.8519, 0.4828], ["Al", 0.639, 0.2691, 0.8257], ["O", 0.089, 0.7899, 0.9464], ["Al", 0.4417, 0.6094, 0.8633], ["Al", 0.3723, 0.1396, 0.9286], ["O", 0.3376, 0.2634, 0.9654], ["O", 0.409, 0.5609, 0.81], ["O", 0.643, 0.5242, 0.5347], ["O", 0.9997, 0.3083, 0.9519], ["Al", 0.866, 0.5347, 0.9083], ["O", 0.6541, 0.1344, 0.5765], ["O", 0.8684, 0.0931, 0.9055], ["O", 0.1372, 0.7389, 0.6583], ["Al", 0.6101, 0.4538, 0.9083], ["Al", 0.4571, 0.8886, 0.8773], ["Al", 0.418, 0.7287, 0.5196], ["O", 0.6481, 0.5711, 0.4589], ["O", 0.2564, 0.7223, 0.7742], ["B", 0.6381, 0.1282, 0.9447], ["Al", 0.8644, 0.6047, 0.5918], ["O", 0.7652, 0.858, 0.9018], ["O", 0.1307, 0.0849, 0.4954], ["O", 0.0147, 0.0462, 0.6816], ["B", 0.8481, 0.7813, 0.8827], ["O", 0.0933, 0.1029, 0.751], ["Al", 0.337, 0.2074, 0.7464], ["Al", 0.9477, 0.1179, 0.7295], ["O", 0.411, 0.8763, 0.7692], ["O", 0.2364, 0.0836, 0.5634], ["Al", 0.4505, 0.4233, 0.7883]]}, "structure_after_r2scan": {"lattice_angstrom": [[11.347, 0.0, 0.0], [0.0, 11.347, 0.0], [0.0, 0.0, 31.154]], "sites_fractional": [["Al", 0.0251, 0.998, 0.4699], ["Ga", 0.2797, 0.2658, 0.4494], ["Al", 0.985, 0.4813, 0.4601], ["Ga", 0.2749, 0.7614, 0.4525], ["Al", 0.4851, 0.9744, 0.4641], ["Ga", 0.7648, 0.2727, 0.4507], ["Al", 0.4908, 0.496, 0.4498], ["Ga", 0.7242, 0.7211, 0.4474], ["As", 0.1223, 0.3708, 0.4119], ["As", 0.3799, 0.1102, 0.4115], ["As", 0.1274, 0.8778, 0.4144], ["As", 0.3721, 0.6233, 0.4043], ["As", 0.6202, 0.3664, 0.4052], ["As", 0.8865, 0.1188, 0.4182], ["As", 0.6211, 0.8779, 0.4114], ["As", 0.8857, 0.6234, 0.4109], ["Al", 0.9988, 0.2446, 0.366], ["Ga", 0.248, 0.999, 0.3648], ["Al", 0.0043, 0.7524, 0.3657], ["Ga", 0.2428, 0.4964, 0.3634], ["Al", 0.4962, 0.2397, 0.3634], ["Ga", 0.7536, 0.0027, 0.3671], ["Al", 0.501, 0.7519, 0.3632], ["Ga", 0.7506, 0.4996, 0.3647], ["As", 0.1246, 0.125, 0.3187], ["As", 0.3754, 0.375, 0.3187], ["As", 0.1246, 0.625, 0.3187], ["As", 0.3754, 0.875, 0.3187], ["As", 0.6246, 0.125, 0.3187], ["As", 0.8754, 0.375, 0.3187], ["As", 0.6246, 0.625, 0.3187], ["As", 0.8754, 0.875, 0.3187], ["Al", 0.0, 0.0, 0.2732], ["Ga", 0.25, 0.25, 0.2732], ["Al", 0.0, 0.5, 0.2732], ["Ga", 0.25, 0.75, 0.2732], ["Al", 0.5, 0.0, 0.2732], ["Ga", 0.75, 0.25, 0.2732], ["Al", 0.5, 0.5, 0.2732], ["Ga", 0.75, 0.75, 0.2732], ["As", 0.1246, 0.375, 0.2276], ["As", 0.3754, 0.125, 0.2276], ["As", 0.1246, 0.875, 0.2276], ["As", 0.3754, 0.625, 0.2276], ["As", 0.6246, 0.375, 0.2276], ["As", 0.8754, 0.125, 0.2276], ["As", 0.6246, 0.875, 0.2276], ["As", 0.8754, 0.625, 0.2276], ["Al", 0.0, 0.25, 0.1821], ["Ga", 0.25, 0.0, 0.1821], ["Al", 0.0, 0.75, 0.1821], ["Ga", 0.25, 0.5, 0.1821], ["Al", 0.5, 0.25, 0.1821], ["Ga", 0.75, 0.0, 0.1821], ["Al", 0.5, 0.75, 0.1821], ["Ga", 0.75, 0.5, 0.1821], ["As", 0.1246, 0.125, 0.1366], ["As", 0.3754, 0.375, 0.1366], ["As", 0.1246, 0.625, 0.1366], ["As", 0.3754, 0.875, 0.1366], ["As", 0.6246, 0.125, 0.1366], ["As", 0.8754, 0.375, 0.1366], ["As", 0.6246, 0.625, 0.1366], ["As", 0.8754, 0.875, 0.1366], ["Al", 0.9989, 0.0019, 0.0916], ["Ga", 0.2518, 0.2507, 0.094], ["Al", 0.9903, 0.5104, 0.0891], ["Ga", 0.2532, 0.7456, 0.0896], ["Al", 0.4982, 0.0028, 0.0913], ["Ga", 0.7415, 0.2584, 0.0899], ["Al", 0.4989, 0.4985, 0.089], ["Ga", 0.7528, 0.7461, 0.0886], ["As", 0.1109, 0.3662, 0.0511], ["As", 0.3896, 0.1455, 0.049], ["As", 0.1271, 0.8778, 0.0475], ["As", 0.386, 0.6277, 0.0405], ["As", 0.6187, 0.3812, 0.0372], ["As", 0.8765, 0.1382, 0.0475], ["As", 0.6128, 0.867, 0.045], ["As", 0.8831, 0.6428, 0.0346], ["Al", 0.022, 0.2291, 0.9972], ["Ga", 0.2318, 0.043, 0.0147], ["Al", 0.0036, 0.8088, 0.9881], ["Ga", 0.2437, 0.49, 0.0138], ["Al", 0.4741, 0.2798, 0.9862], ["Ga", 0.7672, 0.9833, 0.0159], ["Al", 0.5064, 0.7701, 0.9825], ["Ga", 0.7201, 0.5412, 0.9944], ["O", 0.2978, 0.0142, 0.9559], ["O", 0.8353, 0.3146, 0.6336], ["Al", 0.5896, 0.182, 0.5331], ["O", 0.1047, 0.1077, 0.991], ["O", 0.735, 0.471, 0.9358], ["O", 0.7729, 0.0663, 0.7134], ["Al", 0.6526, 0.7744, 0.5658], ["O", 0.0909, 0.2621, 0.6309], ["Al", 0.585, 0.5559, 0.5852], ["O", 0.5534, 0.691, 0.771], ["O", 0.9429, 0.6963, 0.5589], ["B", 0.6114, 0.6038, 0.4991], ["Al", 0.9743, 0.312, 0.659], ["O", 0.9223, 0.4261, 0.786], ["O", 0.6, 0.3796, 0.8576], ["Al", 0.0524, 0.7174, 0.6067], ["Al", 0.2973, 0.5168, 0.6069], ["O", 0.5682, 0.8806, 0.7072], ["O", 0.5661, 0.3083, 0.6793], ["O", 0.3644, 0.8348, 0.9846], ["O", 0.4334, 0.1017, 0.7222], ["O", 0.6738, 0.205, 0.9133], ["Al", 0.4058, 0.7116, 0.7894], ["O", 0.2849, 0.841, 0.9132], ["B", 0.7707, 0.1844, 0.8884], ["Al", 0.6396, 0.3595, 0.7248], ["Al", 0.8996, 0.763, 0.7368], ["Al", 0.123, 0.0925, 0.8051], ["Al", 0.6731, 0.5773, 0.7611], ["Al", 0.3009, 0.4517, 0.7009], ["O", 0.6574, 0.3998, 0.6043], ["Al", 0.365, 0.3455, 0.5272], ["Al", 0.4108, 0.9379, 0.7171], ["O", 0.8583, 0.4034, 0.4781], ["O", 0.1312, 0.5184, 0.8119], ["O", 0.6656, 0.2463, 0.7641], ["B", 0.7769, 0.3789, 0.6062], ["Al", 0.9316, 0.9266, 0.6526], ["B", 0.6134, 0.9801, 0.8201], ["O", 0.7145, 0.6483, 0.5941], ["Al", 0.138, 0.6031, 0.7637], ["Al", 0.8971, 0.4059, 0.7298], ["Al", 0.915, 0.1556, 0.8332], ["O", 0.3427, 0.3574, 0.7456], ["O", 0.182, 0.5375, 0.7155], ["O", 0.6286, 0.1008, 0.8233], ["Al", 0.4994, 0.1688, 0.6759], ["O", 0.8918, 0.8178, 0.6861], ["O", 0.7884, 0.2438, 0.8506], ["O", 0.1129, 0.4197, 0.8823], ["O", 0.9552, 0.9082, 0.5045], ["O", 0.0438, 0.2438, 0.8238], ["O", 0.5651, 0.5956, 0.8909], ["O", 0.3325, 0.5039, 0.8857], ["B", 0.2058, 0.1245, 0.5246], ["Al", 0.6945, 0.9945, 0.596], ["O", 0.4813, 0.5965, 0.4958], ["Al", 0.5376, 0.8224, 0.6555], ["O", 0.7649, 0.8877, 0.5611], ["Al", 0.6346, 0.8114, 0.7508], ["O", 0.6997, 0.0377, 0.9582], ["Al", 0.0106, 0.8891, 0.8243], ["O", 0.7527, 0.7123, 0.7448], ["O", 0.9583, 0.6119, 0.6338], ["O", 0.1696, 0.6188, 0.5863], ["O", 0.6627, 0.9456, 0.7802], ["O", 0.4615, 0.267, 0.8097], ["O", 0.2684, 0.227, 0.5117], ["O", 0.6647, 0.7208, 0.5081], ["O", 0.2381, 0.8852, 0.5991], ["O", 0.8859, 0.9096, 0.9744], ["Al", 0.7141, 0.0961, 0.7667], ["O", 0.3975, 0.0426, 0.8777], ["O", 0.3308, 0.2509, 0.8875], ["B", 0.4427, 0.6155, 0.6657], ["Al", 0.8194, 0.9739, 0.9287], ["Al", 0.2381, 0.2376, 0.6444], ["Al", 0.1828, 0.5725, 0.5321], ["O", 0.8981, 0.4661, 0.8562], ["O", 0.9888, 0.8716, 0.6034], ["O", 0.2826, 0.4582, 0.5519], ["O", 0.0716, 0.5283, 0.5004], ["O", 0.4253, 0.5407, 0.6981], ["Al", 0.24, 0.8679, 0.7688], ["O", 0.2169, 0.4586, 0.9561], ["O", 0.5964, 0.8771, 0.6083], ["O", 0.2428, 0.948, 0.7205], ["O", 0.5361, 0.0747, 0.4996], ["O", 0.4047, 0.7452, 0.8469], ["Al", 0.1517, 0.0597, 0.6973], ["O", 0.2174, 0.0651, 0.6394], ["O", 0.7957, 0.0062, 0.6405], ["B", 0.847, 0.484, 0.8158], ["O", 0.273, 0.1457, 0.7986], ["Al", 0.0684, 0.4304, 0.9373], ["O", 0.2662, 0.6889, 0.5086], ["Al", 0.6451, 0.7187, 0.9143], ["O", 0.7548, 0.4639, 0.7231], ["O", 0.7918, 0.6661, 0.8919], ["O", 0.5671, 0.9049, 0.8468], ["O", 0.0092, 0.0366, 0.841], ["O", 0.8388, 0.4448, 0.5726], ["O", 0.2687, 0.4053, 0.6477], ["O", 0.5468, 0.6696, 0.6579], ["Al", 0.2688, 0.7874, 0.6419], ["B", 0.1789, 0.7683, 0.9137], ["O", 0.4047, 0.2208, 0.6346], ["O", 0.3883, 0.8623, 0.6663], ["O", 0.4881, 0.3956, 0.9431], ["O", 0.698, 0.2748, 0.5078], ["O", 0.6141, 0.0755, 0.6622], ["O", 0.5227, 0.8175, 0.9244], ["O", 0.1638, 0.9266, 0.811], ["B", 0.3143, 0.8947, 0.9528], ["O", 0.5064, 0.7002, 0.5662], ["Al", 0.914, 0.8502, 0.5522], ["Al", 0.1914, 0.5459, 0.8653], ["Al", 0.3327, 0.3795, 0.9242], ["O", 0.3936, 0.3811, 0.4725], ["O", 0.3433, 0.6459, 0.6391], ["Al", 0.0501, 0.5963, 0.6827], ["O", 0.7529, 0.5463, 0.8082], ["O", 0.9889, 0.4495, 0.6875], ["O", 0.9207, 0.2582, 0.7117], ["B", 0.726, 0.0521, 0.6734], ["Al", 0.0352, 0.3968, 0.8321], ["O", 0.8599, 0.114, 0.7825], ["O", 0.5166, 0.1443, 0.9555], ["Al", 0.7608, 0.4117, 0.5225], ["O", 0.9764, 0.5509, 0.9388], ["O", 0.5682, 0.4535, 0.7614], ["O", 0.9472, 0.8537, 0.7769], ["O", 0.4587, 0.4794, 0.6053], ["Al", 0.3727, 0.1704, 0.8422], ["O", 0.9409, 0.805, 0.8647], ["O", 0.4853, 0.2877, 0.5557], ["B", 0.2258, 0.0051, 0.6008], ["O", 0.0047, 0.6457, 0.7367], ["O", 0.1679, 0.6873, 0.8826], ["O", 0.6329, 0.6731, 0.9701], ["O", 0.2286, 0.2002, 0.7015], ["Al", 0.5113, 0.331, 0.6135], ["O", 0.4088, 0.8461, 0.4836], ["Al", 0.6247, 0.2647, 0.8223], ["O", 0.1015, 0.792, 0.9457], ["Al", 0.4354, 0.5978, 0.8617], ["Al", 0.363, 0.135, 0.9278], ["O", 0.3298, 0.2579, 0.9649], ["O", 0.3983, 0.5507, 0.8084], ["O", 0.6446, 0.5143, 0.5308], ["O", 0.9905, 0.3086, 0.9528], ["Al", 0.8572, 0.5301, 0.9072], ["O", 0.6567, 0.1287, 0.5779], ["O", 0.8499, 0.096, 0.8954], ["O", 0.1307, 0.7306, 0.6587], ["Al", 0.6005, 0.445, 0.9072], ["Al", 0.4395, 0.8773, 0.8782], ["Al", 0.4172, 0.7208, 0.5199], ["O", 0.645, 0.5722, 0.4561], ["O", 0.2446, 0.7126, 0.7732], ["B", 0.6301, 0.1265, 0.9429], ["Al", 0.8608, 0.5981, 0.5908], ["O", 0.7585, 0.8553, 0.9006], ["O", 0.13, 0.0843, 0.4948], ["O", 0.0019, 0.0388, 0.6817], ["B", 0.8404, 0.7761, 0.8831], ["O", 0.0793, 0.0942, 0.7513], ["Al", 0.3215, 0.2006, 0.7466], ["Al", 0.9343, 0.11, 0.73], ["O", 0.3988, 0.8668, 0.7687], ["O", 0.2289, 0.0771, 0.564], ["Al", 0.439, 0.4139, 0.7866]]}, "definitions": "The barrier for holes is the channel's valence edge less the insulator's, and that for electrons is the insulator's conduction edge less the channel's. By our own rule, the glass's valence edge passes over one filled level for every 20 anions, which in oxides usually puts it 0.2 to 0.7 eV under the highest, and with nitrogen can put it further. Its conduction edge passes over up to as many empty levels that are spread over fewer than ten atoms.", "run_times": ["r²SCAN and HSE06 on the channel's crystal in our DFT code (8 atoms): 41 s on 16 vCPUs (AMD EPYC).", "melt, quench and vibrations of the glass with PET-MAD, 6 runs (125 atoms): 2,218 to 2,417 s each on 4 vCPUs (AMD EPYC).", "r²SCAN relaxation of the glass in our DFT code, 6 runs (125 atoms): 104 to 280 s each on 16 vCPUs (AMD EPYC).", "levels of the glass in our DFT code, once with HSE06 and twice with dielectric-dependent PBE0, 6 runs (125 atoms): 142 to 406 s each on 16 vCPUs (AMD EPYC, Intel Xeon).", "melt and quench of the insulator on the channel with PET-MAD, 10 runs (260 atoms): 678 to 2,804 s each on 16 vCPUs (AMD EPYC, Intel Xeon).", "r²SCAN relaxation of the stack in our DFT code, 10 runs (260 atoms): 197 to 382 s each on 16 vCPUs (AMD EPYC, Intel Xeon)."]}